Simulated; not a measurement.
{"formula": "ZrVMn4", "space_group": "R3m", "property": "optical response and colour of a metal", "method": {"name": "r²SCAN", "program": "dft", "known_error": "In our tests on 21 metals, its reflectance near 633 nm missed the measured one by 4 percentage points in the median, but by 19 to 28 in copper, TiN and AuAl₂, and in an earlier test by 38 in VN."}, "notes": ["The spectrum is that of independent particles, without local fields or spin–orbit coupling. The free electrons' damping isn't calculated, but taken as 0.1 eV. The transitions between bands are smeared by 0.1 eV, and their lifetimes, which would smooth peaks and dips, are left out.", "A reflectance is a flat surface's at normal incidence, and the colour is that of its mirror reflection in daylight. They and ε are means over polarisations. The film is free-standing and has that mean ε, and the sunlight is AM1.5G. The sphere is far smaller than the wavelength, and a value for a range is a mean over photon energy.", "These are the figures of the magnetic order that is given, and can change much with that order. The plasma energy and colour can be far off if the moments are false.", "The lowest plasmon is taken as the first energy at which ε₁ rises through zero with an ε₂ under 2, or under 5 if that zero is sharp. The strongest peak of energy loss can lie far higher. Over 8 eV ε₁ often grazes zero, so the plasmon can be many eV wide, and another zero could have counted. Its energy hasn't been tested against measurement.", "The remaining notes are on the crystal's structure and ground state.", "r²SCAN can give a metal moments that are too large, or that the real one lacks, and can choose the wrong order.", "r²SCAN's large moments on Mn made several metals' volumes over 5% too large in our tests."], "caution": "The crystal's structure or ground state is in some doubt; see the notes after the results.", "values": {"unscreened_plasma_energy_of_free_electrons_eV": 3.25, "least_unscreened_plasma_energy_over_polarisations_eV": 3.06, "polarisation_of_plasmon_and_onset": "along c", "lowest_plasmon_eV": 16.42, "interband_onset_eV": null, "reflectance_percent": {"450 nm": 53, "550 nm": 56, "633 nm": 58, "650 nm": 57}, "permittivity_at_633_nm": {"ε1": 3.2, "ε2": 28}, "interband_ε2": {"0.5 eV": 55, "0.75 eV": 33, "1 eV": 31, "1.25 eV": 28, "1.5 eV": 26, "2 eV": 28, "3 eV": 16, "5 eV": 9.1}, "colour_CIELAB": {"L*": 80, "a*": 0, "b*": 4, "C*": 4}, "sunlight_absorbed_by_an_opaque_piece_percent": 43, "daylight_through_a_10_nm_film_percent": 18, "width_of_hyperbolic_range_eV": 0.0, "absorption_of_a_small_sphere_in_water_um2_per_um3": {"400 to 700 nm": 13, "700 to 1350 nm": 4.5}, "mean_interband_ε2_from_800_to_2500_nm": 32}, "structure": {"cell": {"a": 5.162, "c": 11.908}, "sites": [["Zr", "3a", 0, 0, 0], ["V", "3a", 0, 0, 0.2552], ["Mn", "3a", 0, 0, 0.6282], ["Mn", "9b", 0.1668, 0.8332, 0.4617]], "relaxed_in": "r²SCAN", "starting_structure": "a calculated one from the Alexandria database"}, "ground_state": {"method": "r²SCAN", "program": "dft", "energy_above_hull_meV_per_atom": 141, "magnetic_order": "ferrimagnetic"}, "notes_on_the_results": {"notes": ["The free electrons' plasma energy is 3.25 eV (3.1 across c and 3.6 along c). The plasmon is given for light polarised along c, where the crystal conducts best. That polarisation's ε₁ first rises through zero at 0.87 eV, but with an ε₂ of 40 that is too damped to count as a plasmon. The lowest zero that is sharp, or has little loss, is the plasmon at 16.42 eV.", "For light polarised along c, the ε₂ of the transitions between bands is already over 1 at 0.3 eV, the lowest energy that is looked at, so no onset is given. A clear window, in which it stays under 1 just above the plasmon, is looked for only where the plasmon lies under 5 eV.", "The absorption of a small sphere of it in water has no strong, clear peak between 0.5 and 5 eV, but rises to 58 μm² per μm³ by 5 eV. The sphere's plasmon needs ε₁ near −3.5 and a small ε₂.", "From 2.94 eV to 3.64 eV, ε₁ is negative for one polarisation and positive for another, and that is the widest of several such stretches. But to count as hyperbolic it has to be larger in size than ε₂ in both, and no such range is 0.05 eV wide. Within that stretch it comes nearest at 3.30 eV, where ε is −2.0 + 14i across c and 2.0 + 15i along c.", "The remaining notes are on the crystal's structure and ground state.", "The crystal's relaxation began in space group F-43m with 6 atoms in the primitive cell, and didn't keep that symmetry.", "Against the structure on which the magnetic orders were first compared, the lowest one's relaxation strains the crystal by up to 4.1%."]}, "run_times": {"this_property": ["r²SCAN single point with independent-particle optics (6 atoms, 1,024 k-points, 105 bands, k·p interpolation between the k-points, spin-polarised): 4.3 min on 4 vCPUs (Intel Xeon)."]}}